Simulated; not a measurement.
{"formula": "Ga3AlO6", "space_group": "R-3", "property": "surface energy and band edges", "of": {"face": "(0 0 0 1)", "termination": "Ga, with 3 O at 0.81 Å and Al at 1.67 Å beneath it as cut"}, "method": {"name": "r²SCAN on a slab, with HSE06 for the band edges that are marked so", "program": "dft", "known_error": "In our tests on ten faces, ionisation energies were on average 0.4 eV off in HSE06 and 0.8 in r²SCAN, and up to 1.1 and 1.7 too low (MgO), and seven faces' affinities 0.3 and 0.4 eV off on average, and up to 0.9 and 1.2; the surface energy is untested."}, "notes": ["The band edges are the crystal's own, and leave out the face's states in the gap.", "The cut breaks 28.5 Ga–O (2.10 Å) bonds per nm², for the two new faces together.", "The slab is bare and stoichiometric. A learned potential (PET-OMat) chose its cut and starting positions, from which r²SCAN relaxed it, with its middle held. A reconstruction may have been missed.", "The remaining notes are on the crystal's structure and ground state.", "The gap in r²SCAN is typically 20 to 30% too narrow, by our tests."], "values": {"surface_energy_J_per_m2": 1.14, "ionisation_energy_eV": 6.9, "electron_affinity_eV": 2.69, "ionisation_energy_hse06_eV": 7.59, "electron_affinity_hse06_eV": 2.31, "gap_at_face_eV": 4.07, "empty_surface_states_below_conduction_bottom_eV": 0.14, "tensile_surface_stress_averaged_over_directions_N_per_m": -2.7, "outer_atoms_move_out_from_slab_middle_A": {"Ga": -0.66}}, "structure": {"cell": {"a": 4.929, "c": 26.675}, "sites": [["Ga", "6c", 0, 0, 0.0737], ["Ga", "6c", 0, 0, 0.1784], ["Ga", "6c", 0, 0, 0.3213], ["Al", "6c", 0, 0, 0.4258], ["O", "18f", 0.001, 0.2994, 0.3759], ["O", "18f", 0.0109, 0.6955, 0.1246]], "relaxed_in": "r²SCAN", "starting_structure": "an ordered model of a disordered alloy, made by putting other elements into a structure from the Materials Project or the Crystallography Open Database and relaxing it with the learned potential PET-OMat", "slab": {"atoms": 60, "thickness_A": 26.7, "surface_cell": {"a": 4.93, "b": 4.93, "gamma": 120.0}}}, "ground_state": {"method": "r²SCAN", "program": "dft", "energy_above_hull_meV_per_atom": 21, "magnetic_order": "none"}, "run_times": {"this_property": ["The learned potential PET-OMat, first guess at the structure, which DFT may not use (20 atoms): 10 s on 4 vCPUs (AMD EPYC).", "The learned potential PET-OMat, screening and relaxations of candidate slabs, 4 runs: from 2.6 min (at most 128 atoms, 1 face) to 5.6 min (at most 128 atoms, 12 faces) on 16 vCPUs, summing to 15 min.", "r²SCAN relaxation in a fixed cell, 8 runs (cell with vacuum): from 10 s (40 atoms, 16 k-points, 4 steps) to 62 s (100 atoms, 8 k-points, 7 steps) on 16 vCPUs (AMD EPYC), summing to 4.2 min.", "r²SCAN single point, 5 runs: from 13 s (20 atoms, 90 k-points) to 24 s (20 atoms, 75 k-points) on 4 vCPUs, summing to 89 s.", "r²SCAN single point, 10 runs (cell with vacuum): from 10 s (60 atoms, 6 k-points) to 40 s (100 atoms, 15 k-points) on 16 vCPUs (AMD EPYC), summing to 3.3 min.", "r²SCAN single point with band energies, 4 runs (cell with vacuum): from 19 s (60 atoms, 25 k-points, bands at 14 k-points) to 74 s (100 atoms, 15 k-points, bands at 22 k-points) on 16 vCPUs (AMD EPYC), summing to 3.5 min.", "r²SCAN single point with band energies, 2 runs (20 atoms, bands at 1 k-point): 11 s (32 k-points) and 12 s (49 k-points) on 4 vCPUs (Intel Xeon).", "HSE06 single point with band energies (20 atoms, 32 k-points, bands at 2 k-points): 15 s on 16 vCPUs (AMD EPYC).", "HSE06 single point, 4 runs (cell with vacuum): from 80 s (40 atoms, 9 k-points) to 13 min (60 atoms, 6 k-points) on 16 vCPUs (AMD EPYC), summing to 38 min.", "Together these used 17 vCPU-hours.", "These runs were for 4 cuts of its faces together."]}}